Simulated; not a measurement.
{"formula": "Rb3LiNp3Se8", "space_group": "R-3m", "property": "relaxed structure and formation energy", "method": {"name": "r²SCAN+rVV10", "program": "dft", "known_error": "On compounds of Pa to Cm in our tests, with or without rVV10, it missed over 50 measured formation enthalpies by 0.07 to 0.08 eV per atom and 147 volumes by 2.2% on average."}, "notes": ["A learned potential took the relaxation's first steps, and DFT finished it. No distortion of lower symmetry was looked for, except any that an order of spins or orbitals brings, so the crystal may be unstable against one.", "The values with spin–orbit coupling rest on a further run, with no atom moved and the spins started along c. All the others leave it out. With Pa to Cm we haven't tested the coupling's effect on the formation energy against measurement, and it can differ much between functionals and between programs.", "The hull is built from a list of measured and predicted phases of these elements, in the same method. Most of those were relaxed by a learned potential and then loosely by DFT, which in a few left the potential's cell as it was.", "In our tests the cohesive energies of Th to Cm missed by up to 1 eV per atom.", "A label such as Se1 counts that element's sites, in the structure's order.", "The formation energy is relative to bcc Rb, bcc Li, α-Np and trigonal Se.", "Our list of phases has no other structure of this formula, so none was compared.", "A partly filled 5f shell has several states in r²SCAN, and a calculation can end in one that is up to 0.1 eV per atom above the lowest, with another gap and another ranking of the magnetic orders.", "The moments on neptunium are the spins alone, without the orbital moment, which opposes the spin and is usually as large or larger. The real moments on neptunium, and their order, may be quite different, or they may vanish.", "Neptunium has no stable isotope, so this crystal is radioactive.", "r²SCAN+rVV10 can choose the wrong magnetic order, or give one to a crystal that really has none."], "structure": {"cell": {"a": 8.35, "c": 23.711}, "sites": [["Rb", "9d", 0.5, 0, 0.5], ["Li", "3a", 0, 0, 0], ["Np", "9e", 0.5, 0, 0], ["Se", "6c", 0, 0, 0.266], ["Se", "18h", 0.1609, 0.8391, 0.6033]], "relaxed_in": "r²SCAN+rVV10", "before_relaxation": {"source": "a calculated one from the Alexandria database", "space_group": "R-3m", "cell": {"a": 8.375, "c": 24.096}, "sites": [["Rb", "9d", 0.5, 0, 0.5], ["Li", "3a", 0, 0, 0], ["Np", "9e", 0.5, 0, 0], ["Se", "6c", 0, 0, 0.268], ["Se", "18h", 0.1603, 0.8397, 0.6044]]}}, "values": {"formation_energy_eV_per_atom": -1.561, "energy_above_hull_meV_per_atom": 54, "cohesive_energy_eV_per_atom": 4.26, "band_gap_eV": 0.96, "gap_is_direct": false, "least_direct_gap_eV": 0.99, "density_g_per_cm3": 5.59, "volume_Å3_per_atom": 31.82, "magnetic_order": "antiferromagnetic", "kind_of_order_is_decided_in_this_method": true, "net_moment_μB_per_formula_unit": 0.0, "formation_energy_with_spin_orbit_eV_per_atom": -1.555, "band_gap_with_spin_orbit_eV": 0.86, "dimensions_of_bonding": 3, "is_polar": false, "nearest_neighbours_Å": {"Np–Se": 2.81, "Li–Se": 2.91, "Rb–Se": 3.37}, "neighbours": {"Rb": "6 Se (2 at 3.37 and 4 at 3.47 Å) [RbSe₆ octahedron, angles 75 to 105°]", "Li": "6 Se at 2.91 Å [LiSe₆ octahedron, angles 84 to 96°]", "Np": "6 Se (4 at 2.81 and 2 at 2.89 Å) [NpSe₆ octahedron, angles 86 to 94°]", "Se1": "3 Np at 2.89 Å and 3 Rb at 3.37 Å", "Se2": "2 Np at 2.81 Å, 1 Li at 2.91 Å and 2 Rb at 3.47 Å"}, "lowest_mixture_of_other_formulas": [{"formula": "RbLiNpSe3", "space_group": "Cmcm", "share_of_atoms": 0.4, "formation_energy_eV_per_atom": -1.605, "structure_is_from": "OQMD"}, {"formula": "RbNpSe2", "space_group": "R-3m", "share_of_atoms": 0.267, "formation_energy_eV_per_atom": -1.794, "structure_is_from": "Alexandria"}, {"formula": "RbNp2Se6", "space_group": "Immm", "share_of_atoms": 0.2, "formation_energy_eV_per_atom": -1.401, "structure_is_by_analogy": true}, {"formula": "Rb2NpSe3", "space_group": "C2/m", "share_of_atoms": 0.133, "formation_energy_eV_per_atom": -1.604, "structure_is_from": "Alexandria"}], "energy_above_that_mixture_meV_per_atom": 54}, "notes_on_the_results": {"notes": ["Through its 6 Se, Li shares edges with 6 Np. Through its 6 Se, Np shares edges with 2 Li and 4 Np. That count leaves out Rb.", "Its gap is called direct or indirect in the zone of the magnetic cell, which is twice as large as the crystal's primitive cell and folds its bands. r²SCAN puts the filled 5f levels of neptunium too high and the empty ones too low, so the real gap may be much wider than r²SCAN's."]}, "run_times": {"relaxation_and_ground_state": ["The learned potential PET-OMat, first guess at the structure, which DFT may not use (15 atoms): 11 s on 4 vCPUs (AMD EPYC).", "r²SCAN+rVV10 single point, 3 runs (15 atoms, spin-polarised): from 3.0 min (3×3×3 k-mesh, light settings) to 9.2 min (25 k-points) on 4 vCPUs, summing to 16 min.", "r²SCAN+rVV10 single point, 6 runs (spin-polarised): from 2.3 min (15 atoms, 3×3×3 k-mesh, light settings) to 9.7 min (30 atoms, 16 k-points, light settings) on 16 vCPUs, summing to 31 min.", "r²SCAN+rVV10 relaxation, with its SCF unconverged (15 atoms, 50 k-points, spin-polarised): 2.4 min on 16 vCPUs (Intel Xeon).", "r²SCAN+rVV10 relaxation (15 atoms, 50 k-points, spin-polarised, 6 steps): 13 min on 16 vCPUs (Intel Xeon).", "r²SCAN+rVV10 single point with band energies, 4 runs (30 atoms, spin-polarised): from 5.3 min (18 k-points, bands at 10 k-points) to 25 min (48 k-points, bands at 10 k-points) on 16 vCPUs (Intel Xeon), summing to 68 min.", "r²SCAN+rVV10+SOC single point with band energies (30 atoms, 18 k-points, bands at 10 k-points): 24 min on 16 vCPUs (AMD EPYC).", "Together these used 38 vCPU-hours."]}}